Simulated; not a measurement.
{"formula": "CaFeSi3", "space_group": "I4mm", "property": "Bader charges", "method": {"name": "r²SCAN, with Bader's analysis of the density", "program": "our DFT code", "known_error": "In our tests on over 100 crystals, our DFT code's and VASP's mean charges of an element differed by 0.01 e in the median, and by about 0.3 e at most, in perchlorates, where our DFT code's match a calculation with all the electrons."}, "notes": ["Sites are numbered by element in the order of the structure's list, and are given only where an element's atoms differ by 0.05 e or more.", "A Bader charge is not an oxidation state: in a salt it's usually smaller, and in an alloy it also counts how the atoms share the space.", "Our own script averages the atoms' charges, and gives any maximum of the density on a bond between two like atoms of a non-metal or metalloid to those atoms.", "Electrons between the atoms, as in an electride, count as an atom's unless the density has a maximum there.", "The remaining notes are on the crystal's structure and ground state.", "r²SCAN puts the magnetic metals Cr, Fe and Co too low in energy beside many of their compounds, so one that has been made can seem unstable, most of all where that element is among its competing phases."], "caution": "The crystal's structure or ground state is in some doubt; see the notes after the results.", "structure": {"cell": {"a": 4.017, "c": 9.927}, "sites": [["Ca", "2a", 0, 0, 0], ["Fe", "2a", 0, 0, 0.349], ["Si", "2a", 0, 0, 0.5787], ["Si", "4b", 0, 0.5, 0.2452]], "relaxed_in": "r²SCAN", "starting_structure": "a calculated one from the Open Quantum Materials Database"}, "values": {"mean_charges_e": {"Ca": 1.35, "Fe": -0.73, "Si": -0.21}, "charges_of_unlike_sites_e": {"Si1": -0.65, "Si2": 0.01}, "mean_basin_volumes_Å3": {"Ca": 12.5, "Fe": 15.3, "Si": 17.4}}, "ground_state": {"method": "r²SCAN", "program": "our DFT code", "energy_above_hull_meV_per_atom": 176, "magnetic_order": "antiferromagnetic", "kind_of_order_is_decided_in_this_method": false}, "notes_on_the_results": {"notes": ["The remaining notes are on the crystal's structure and ground state.", "The magnetic order is undecided, since the lowest states are too close to rank with confidence. DFT often gives a metal weak moments that the real one lacks, so this one's may not be real."]}, "run_times": {"this_property": ["Our DFT code, r²SCAN single point with Bader charges (10 atoms, 576 k-points, spin-polarised): 53 s on 16 vCPUs (Intel Xeon)."]}}